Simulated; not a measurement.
{"formula": "C6H8CaO7", "space_group": "C2/m", "property": "relaxed structure and formation energy", "method": {"name": "r²SCAN+rVV10", "program": "dft", "known_error": "On molecular and organic crystals with hydrogen in our tests, none with a Hubbard U, it put 14 formation energies 0.1 eV per atom below their measured enthalpies, and made volumes 5% too small, on average. Its competing phases and elements may have used any of our builds. Put on one zero, their energies agreed within 0.13 meV per atom in nine of ten, but about one magnetic run in fifty ended in another state."}, "notes": ["The hull is built from a list of measured and predicted phases of these elements, in the same method. Most of those were relaxed by a learned potential and then loosely by DFT, which in a few left the potential's cell as it was.", "The formation energy leaves out zero-point energy, which matters with so much hydrogen.", "An organic compound can lie far above the hull and still keep, since its bonds change only over high barriers.", "The groups are judged by their atoms' distances, and leave out bonds to metals.", "A label such as H1 counts that element's sites, in the structure's order.", "The formation energy is relative to fcc Ca, H₂ molecules, graphite and O₂ molecules.", "Our list of phases has no other structure of this formula, so none was compared.", "The gap in r²SCAN+rVV10 is typically 20 to 30% too narrow, by our tests."], "caution": "Some of these results are doubtful; see the notes after them.", "structure": {"cell": {"a": 14.015, "b": 7.235, "c": 8.64, "beta": 107.43}, "sites": [["Ca", "4i", 0.2253, 0, 0.0886], ["H", "4g", 0, 0.1502, 0], ["H", "4h", 0, 0.1496, 0.5], ["H", "4i", 0.055, 0, 0.2539], ["H", "4i", 0.1626, 0, 0.3838], ["H", "8j", 0.1183, 0.1093, 0.7702], ["H", "8j", 0.2359, 0.1068, 0.6391], ["C", "4g", 0, 0.2992, 0], ["C", "4h", 0, 0.2994, 0.5], ["C", "8j", 0.0806, 0.3945, 0.6028], ["C", "8j", 0.0895, 0.3945, 0.0262], ["O", "4i", 0.098, 0, 0.8206], ["O", "4i", 0.1261, 0, 0.2669], ["O", "4i", 0.2449, 0, 0.577], ["O", "8j", 0.1553, 0.3183, 0.7023], ["O", "8j", 0.1739, 0.3194, 0.0486]], "relaxed_in": "r²SCAN+rVV10", "before_relaxation": {"source": "a measured one from the Crystallography Open Database", "space_group": "C2/m", "cell": {"a": 14.16, "b": 7.271, "c": 8.982, "beta": 108.85}, "sites": [["Ca", "4i", 0.2273, 0, 0.0878], ["H", "4g", 0, 0.1512, 0], ["H", "4h", 0, 0.1516, 0.5], ["H", "4i", 0.0706, 0, 0.248], ["H", "4i", 0.159, 0, 0.3624], ["H", "8j", 0.121, 0.09, 0.79], ["H", "8j", 0.247, 0.09, 0.638], ["C", "4g", 0, 0.3001, 0], ["C", "4h", 0, 0.3007, 0.5], ["C", "8j", 0.0792, 0.3944, 0.6055], ["C", "8j", 0.089, 0.3945, 0.0231], ["O", "4i", 0.0987, 0, 0.8268], ["O", "4i", 0.1327, 0, 0.264], ["O", "4i", 0.2425, 0, 0.5771], ["O", "8j", 0.153, 0.3195, 0.7065], ["O", "8j", 0.1726, 0.3197, 0.0432]]}}, "values": {"formation_energy_eV_per_atom": -0.986, "energy_above_hull_meV_per_atom": 164, "cohesive_energy_eV_per_atom": 4.95, "band_gap_eV": 1.57, "gap_is_direct": true, "least_direct_gap_eV": 1.57, "density_g_per_cm3": 1.85, "volume_Å3_per_atom": 9.5, "magnetic_order": "none", "covalent_groups_of_non_metals_per_formula_unit": {"C6H2O4": 1, "H2O": 3}, "dimensions_of_bonding": 3, "is_polar": false, "nearest_neighbours_Å": {"H–O": 0.97, "H–C": 1.08, "C–O": 1.26, "Ca–O": 2.36}, "neighbours": {"Ca": "8 O at 2.36 to 2.47 Å", "H1 and H2": "1 C at 1.08 Å", "H3 and H6": "1 O at 0.97 Å, facing 1 O at 2.05 to 2.07 Å (O–H···O 155 to 169°)", "H4": "1 O at 0.99 Å, facing 1 O at 1.72 Å (O–H···O 170°)", "H5": "1 O at 0.98 Å, facing 1 O at 1.76 Å (O–H···O 173°)", "C1 and C2": "1 H at 1.08 Å and 2 C at 1.39 Å (C–C–C 121°)", "C3 and C4": "1 O at 1.26 to 1.27 Å and 2 C at 1.39 to 1.53 Å", "O1 and O2": "2 H at 0.97 to 0.99 Å (107 to 109° apart) and 1 Ca at 2.36 to 2.46 Å", "O3": "2 H at 0.97 Å (106° apart)", "O4": "1 C at 1.27 Å and 1 Ca at 2.44 Å", "O5": "1 C at 1.26 Å and 2 Ca at 2.41 and 2.47 Å"}, "lowest_mixture_of_other_formulas": [{"formula": "CaCO3·6H2O", "space_group": "C2/c", "share_of_atoms": 0.697, "formation_energy_eV_per_atom": -1.38, "structure_is_from": "the Materials Project"}, {"formula": "C", "share_of_atoms": 0.227}, {"formula": "CaCO3", "space_group": "Pnma", "share_of_atoms": 0.076, "formation_energy_eV_per_atom": -2.484, "structure_is_from": "the Materials Project"}], "energy_above_that_mixture_meV_per_atom": 164}, "measured": ["Measured at 100 K: a = 14.160 Å, b = 7.271 Å, c = 8.982 Å and β = 108.85° (Sumida et al., Inorganic Chemistry, 2016; COD 4347605). The relaxed volume is 4.5% smaller. In the measured cell, the relaxed fractional coordinates put every atom but H within 0.11 Å of its measured place, and every H within 0.25 Å. A measured place of H is often rough, above all where it was found with X-rays, which hardly see H and put it too near the atom that it is bonded to.", "Measured: volume 9.95 Å³/atom (100 K, diffraction)."], "notes_on_the_results": {"notes": ["DFT reaches this structure both by itself and after a learned potential has taken the relaxation's first steps. No distortion of lower symmetry was looked for, except any that an order of spins or orbitals brings, so the crystal may be unstable against one.", "In a separate calculation of its elastic constants at 0 K, a strain lowered the structure's energy, so it came out mechanically unstable. These values are for it undistorted.", "Through its 8 O, Ca shares edges with 2 Ca. That count leaves out C.", "The relaxed crystal is itself among the listed phases, and the Materials Project or the COD lists a sample in its space group.", "No moments survive from a start with parallel spins.", "The band gap is direct, at Γ."]}, "run_times": {"relaxation_and_ground_state": ["The learned potential PET-MAD, first guess at the structure, which DFT may not use (44 atoms): 26 s on 4 vCPUs (AMD EPYC).", "r²SCAN+rVV10 single point, 2 runs (44 atoms, 30 k-points, spin-polarised): 11 to 14 s each on 16 vCPUs (AMD EPYC).", "r²SCAN+rVV10 relaxation, 4 runs (44 atoms): from 11 s (18 k-points, 7 steps) to 19 s (30 k-points, 10 steps) on 16 vCPUs (AMD EPYC), summing to 57 s.", "r²SCAN+rVV10 single point with band energies, 2 runs (44 atoms, 30 k-points): 6 s (bands at 5 k-points) and 16 s (bands at 74 k-points) on 16 vCPUs (AMD EPYC).", "Together these used 29 vCPU-minutes."]}}